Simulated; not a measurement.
{"formula": "Pd3Pt2Au4", "space_group": "C2/m", "property": "Mössbauer parameters", "of": {"nucleus": "197Au"}, "method": {"name": "r²SCAN", "program": "dft", "known_error": "Those of linear gold(I) were 11 to 38% too small, and those of square-planar gold(III) up to 1.9 mm/s off, most of all where the measured one is near zero."}, "notes": ["Spin–orbit coupling is left out, which can move the gradients at and beside Pt and Au. In our tests it moved some heavy elements' by next to nothing, and Bi's in Bi₂Se₃ by over half."], "structure": {"cell": {"a": 9.466, "b": 2.831, "c": 11.663, "beta": 111.96}, "sites": [["Pd", "2a", 0, 0, 0], ["Pd", "4i", 0.111, 0, 0.4393], ["Pt", "4i", 0.4432, 0, 0.7792], ["Au", "4i", 0.2205, 0, 0.8872], ["Au", "4i", 0.3364, 0, 0.3405]], "relaxed_in": "r²SCAN", "starting_structure": "a calculated one from the Alexandria database"}, "values": {"sites": {"Au1": {"isomer_shift_mm_per_s": null, "quadrupole_splitting_mm_per_s": -0.42, "Vzz_1e21_V_per_m2": -3.85, "asymmetry": 0.38, "Vzz_axis": "at 29° to its shortest bond (to Pt)"}, "Au2": {"isomer_shift_mm_per_s": null, "quadrupole_splitting_mm_per_s": -0.3, "Vzz_1e21_V_per_m2": -2.63, "asymmetry": 0.61, "Vzz_axis": "at 34° to its shortest bond (to Pd)"}}}, "ground_state": {"method": "r²SCAN", "program": "dft", "energy_above_hull_meV_per_atom": 57, "magnetic_order": "none"}, "notes_on_the_results": {"notes": ["The parameters are for atoms at rest. Velocities are for the γ ray of 77.3 keV. The splitting has the sign of eQVzz, for the ground level's tabulated quadrupole moment Q of +547 mb (Stone, IAEA, INDC(NDS)-0833, 2021). A site's number counts its element's sites in the structure's order.", "At Au1 the isomer shift comes out as −0.57 mm/s.", "At Au2 the isomer shift comes out as −0.05 mm/s.", "By Löwdin's projections in the DFT code, Au1's d orbitals hold 9.74 electrons, and dxy + dx²−y² − (dxz + dyz)/2 − dz² is +0.02, with z along the axis of Vzz; Au2's d orbitals hold 9.72 electrons, and dxy + dx²−y² − (dxz + dyz)/2 − dz² is +0.01, with z along the axis of Vzz. These counts move charge from anions to cations, so they compare only between sites with like neighbours, and to about 0.03 electron. A positive imbalance makes Vzz more positive, but uneven p orbitals, which aren't counted, often outweigh it.", "The isomer shift is against a source in Pt, from the density at the nucleus by a straight line that is fitted to the measured shifts of 12 sites. It misses those by nearly a fifth of their range, so the shift isn't given as a value."]}, "run_times": {"this_property": ["r²SCAN single point with electric field gradients (9 atoms, 3,240 k-points): 74 s on 16 vCPUs (Intel Xeon).", "r²SCAN single point with electric field gradients on a coarser k-mesh as a check (9 atoms, 1,620 k-points): 47 s on 16 vCPUs (Intel Xeon).", "r²SCAN single point (9 atoms, 735 k-points): 21 s on 16 vCPUs (AMD EPYC).", "Together these used 38 vCPU-minutes."]}}